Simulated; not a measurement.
{"formula": "GdPdAl", "space_group": "P-62m", "property": "relaxed structure and formation energy", "method": {"name": "r²SCAN", "program": "dft", "known_error": "On alloys and other crystals with few anions or none in our tests, it missed measured formation enthalpies by 0.05 eV per atom and volumes by 1.5% on average. Its competing phases and elements may have used one too. Put on one zero, their energies agreed within 0.13 meV per atom in nine of ten, but about one magnetic run in fifty ended in another state."}, "notes": ["A learned potential took the relaxation's first steps, and DFT finished it. No distortion of lower symmetry was looked for, except any that an order of spins or orbitals brings, so the crystal may be unstable against one.", "The hull is built from a list of measured and predicted phases of these elements, in the same method. Most of those were relaxed by a learned potential and then loosely by DFT, which in a few left the potential's cell as it was.", "In our tests the cohesive energies of 22 transition metals missed by 0.4 eV per atom on average, and a compound carries its elements' errors in proportion.", "The states at the Fermi level are averaged over about 0.1 eV.", "A label such as Pd1 counts that element's sites, in the structure's order.", "A real form can lie above another if it is made at high pressure or temperature. DFT can also misrank two forms, as r²SCAN puts rutile above anatase, and hcp Co above bcc.", "r²SCAN can choose the wrong magnetic order in a metal."], "caution": "Some of these results are doubtful; see the notes after them.", "structure": {"cell": {"a": 7.095, "c": 4.165}, "sites": [["Gd", "3f", 0.4177, 0, 0], ["Pd", "1a", 0, 0, 0], ["Pd", "2d", "1/3", "2/3", 0.5], ["Al", "3g", 0.768, 0, 0.5]], "relaxed_in": "r²SCAN", "before_relaxation": {"source": "a calculated one from the Materials Project", "space_group": "P-62m", "cell": {"a": 7.089, "c": 4.176}, "sites": [["Gd", "3f", 0.4181, 0, 0], ["Pd", "1a", 0, 0, 0], ["Pd", "2d", "1/3", "2/3", 0.5], ["Al", "3g", 0.7688, 0, 0.5]]}}, "values": {"formation_energy_eV_per_atom": -0.852, "energy_above_hull_meV_per_atom": 11, "cohesive_energy_eV_per_atom": 4.76, "band_gap_eV": 0.0, "states_at_fermi_level_per_eV_per_atom": 0.55, "unenhanced_sommerfeld_coefficient_mJ_per_K2_per_mol_of_atoms": 1.29, "density_g_per_cm3": 7.97, "volume_Å3_per_atom": 20.17, "magnetic_order": "ferromagnetic", "kind_of_order_is_decided_in_this_method": false, "net_moment_μB_per_formula_unit": 7.37, "dimensions_of_bonding": 3, "is_polar": false, "nearest_neighbours_Å": {"Pd–Al": 2.65, "Gd–Pd": 2.96}, "neighbours": {"Gd": "5 Pd (1 at 2.96 and 4 at 2.98 Å), 6 Al (2 at 3.24 and 4 at 3.31 Å) and 4 Gd at 3.69 Å", "Pd1": "6 Al at 2.65 Å and 3 Gd at 2.96 Å", "Pd2": "3 Al at 2.79 Å and 6 Gd at 2.98 Å", "Al": "4 Pd (2 at 2.65 and 2 at 2.79 Å), 2 Al at 2.85 Å and 6 Gd (2 at 3.24 and 4 at 3.31 Å)"}, "lowest_mixture_of_other_formulas": [{"formula": "Gd2Pd2Al", "space_group": "Immm", "share_of_atoms": 0.556, "formation_energy_eV_per_atom": -0.834, "structure_is_by_analogy": true}, {"formula": "GdPdAl2", "space_group": "Cmcm", "share_of_atoms": 0.444, "formation_energy_eV_per_atom": -0.794, "structure_is_by_analogy": true}], "energy_above_that_mixture_meV_per_atom": -36}, "measured": ["The measured Curie temperature is 50 K (quoted by Gupta and Suresh, arXiv:1408.3238, 2014)."], "notes_on_the_results": {"notes": ["The formation energy is relative to ferromagnetic hcp Gd, fcc Pd (ferromagnetic in r²SCAN, unlike the real metal; the moments lower it by about 10 meV per atom) and fcc Al.", "The crystal lies 11 meV per atom above another structure of this formula, one built by analogy with a form of TbPdAl, in space group Pnma. That structure has a formation energy of −0.863 eV per atom and 20.1 Å³ per atom, and is listed with 12 atoms in its primitive cell. On its own mesh of k-points, that structure's gap is zero in r²SCAN.", "The relaxed crystal is itself among the listed phases, one from the Materials Project, and the Materials Project or the COD lists a sample in its space group.", "The magnetic order is undecided, since the lowest states are too close to rank with confidence."]}, "run_times": {"relaxation_and_ground_state": ["r²SCAN single point, 4 runs (9 atoms, spin-polarised): from 22 s (96 k-points) to 54 s (588 k-points) on 4 vCPUs (AMD EPYC), summing to 2.6 min.", "r²SCAN single point, 9 runs (spin-polarised): from 19 s (9 atoms, 360 k-points, light settings) to 68 s (18 atoms, 288 k-points) on 16 vCPUs (AMD EPYC), summing to 6.0 min.", "r²SCAN relaxation, 2 runs (spin-polarised): 13 s (9 atoms, 243 k-points, 5 steps) and 52 s (18 atoms, 128 k-points, 4 steps) on 16 vCPUs (AMD EPYC).", "r²SCAN single point with band energies (9 atoms, 576 k-points, bands at 134 k-points, spin-polarised): 31 s on 16 vCPUs (AMD EPYC).", "Together these used 2.2 vCPU-hours."]}}